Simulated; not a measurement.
{"formula": "EuTiO3", "space_group": "Pm-3m", "property": "the elastic constants, and the bulk, shear and Young's moduli, in a hybrid", "method": {"name": "small strains in a hybrid, starting from the crystal as relaxed in HSEsol", "program": "dft", "run_in": "HSEsol", "as_run": ["The DFT code strained the relaxed crystal in HSEsol. Its stresses aren't corrected for its coarse k-mesh, since r²SCAN may not hold this insulator's state."], "in_general": "The crystal is strained slightly along each independent direction, in the hybrid that relaxed it and its own magnetic order. Each cell's atoms are relaxed on a coarse k-mesh, and r²SCAN's change of stress on a fine one corrects for that, except in a magnetic or correlated insulator, or where a strain nearly closes r²SCAN's gap. The moduli are Hill's means at 0 K. The DFT code relaxes the crystal and each strained cell's atoms, and gives the stresses. Our own scripts combine them and fit the constants."}, "caution": "Some of these results are doubtful; see the notes after them.", "values": {"bulk_modulus_in_GPa": 209, "shear_modulus_in_GPa": 128, "Young's_modulus_in_GPa": 319}, "structure": {"cell": {"a": 3.862}, "sites": [["Eu", "1a", 0, 0, 0], ["Ti", "1b", 0.5, 0.5, 0.5], ["O", "3c", 0, 0.5, 0.5]], "relaxed_in": "HSEsol", "starting_structure": "a measured one from the Crystallography Open Database"}, "notes_on_the_results": {"notes": ["The DFT code strained the relaxed crystal in HSEsol. Its stresses aren't corrected for its coarse k-mesh, since r²SCAN may not hold this insulator's state.", "Elastic constants in GPa (atoms relaxed under strains of about 1%): C₁₁ = 390, C₁₂ = 119, C₄₄ = 123.", "A polycrystal, by Hill's mean: bulk modulus 209 GPa, shear modulus 128 GPa, Young's modulus 319 GPa, Poisson's ratio 0.25."]}, "run_times": {"this_calculation": ["HSEsol relaxation in a fixed cell for the elastic constants, 3 runs (10 atoms, 5×5×5 k-mesh, spin-polarised, 1 step): 50 s to 2.5 min each on 16 vCPUs (AMD EPYC), summing to 5.0 min."]}}